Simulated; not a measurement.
{"material": "amorphous SiO₂/largely crystalline HfO₂ with an oxide layer of 50% Pm and 50% Zr, at 3.6×10¹⁴ cations/cm²", "family": "thinner and thicker dipole layers between amorphous silica and largely crystalline hafnia", "design": {"dopant": "Pm", "codopant": "Zr", "share": 50, "cations": 4}, "added_cations_1e14_per_cm2": {"Pm": 1.81, "Zr": 1.81}, "method": "Learned potentials made this structure. NEP89 quenched the two films, and PET-MAD relaxed them, and then, with every mass set to 25 u, melted the middle of the stack at 5000 K, held it at 3200 K for 4.5 ps, cooled it to 1400 K in 9 ps and then to 100 K, and relaxed it. r²SCAN in our DFT code at 500 eV (PAW, Γ point, dipole correction) then relaxed it for up to 12 steps, towards 0.12 eV/Å. Atoms tagged 0 stayed where the potentials put them, and those tagged 2 moved as one body. The undoped stacks' and crystalline oxides' values were calculated beforehand in our DFT code, with the same PAW files. A threshold shift is the vacuum step of a blank, which is the same stack with a layer of HfO₂, less this stack's. The learned potential is poor for open 4f shells, so it melted La in place of Pm, and only the DFT relaxation tells the two apart. There Pm is trivalent, with its 4f electrons held in the core, so their levels are left out of the gap. The blank's layer has as many cations as this one. What HSE06 adds to the blank is taken from a blank with eight. No cell was tested for whether bonds still join the silica to the hafnia.", "check_against_measurements": "At this dose the method failed its check. With La, Al and Y, mean shifts from the blank were 0.165 V off, where predicting no shift gives 0.166, though the three came out in the measured order. From the stack with no layer, which wasn't the check's zero, they were 0.05 V off. The measured values were interpolated or scaled from other doses, and the other elements and quantities are unchecked at this one. No measured shift was compared for Pm. No measured shift was compared for Zr.", "limits": "There is no silicon channel, gate metal or fixed charge, and the layer was put at the interface by hand. The potentials have no explicit long-range electrostatics. PET-MAD's energies favour large dipoles more than r²SCAN's do, so it probably exaggerates differences between layers. The slab's free faces can set its gap. The melt's height is fixed by an assumed volume for each oxide, which the added thickness mostly repeats.", "note": "This is one small glass. Its step scatters from glass to glass by 0.6 to 1.2 V, depending on the layer, so only the mean of many is a prediction. A state's shares are as our DFT code divides it among the atoms, and another division would give other shares.", "caution": "Some of these results are doubtful; see the notes after them.", "zero_of_the_shifts": "The blank only adds HfO₂ to HfO₂, which should shift nothing, yet its vacuum step lies 0.21 ± 0.05 V from that of the stack with no layer, for an unknown cause. So the zero of these shifts is unsure by about that much, and those from the blank were mostly more negative than the measured ones.", "threshold_shift_of_all_cells_V": {"mean": -0.258, "standard_error": 0.069, "cells": 127, "mean_from_the_stack_with_no_layer": -0.045}, "r2SCAN": {"vacuum_step_hafnia_less_silica_eV": -1.453, "slab_gap_eV": 4.383, "highest_filled_state_shares": {"O": 0.95, "Si": 0.03, "Hf": 0.01, "Zr": 0.0, "Pm": 0.01}, "lowest_empty_state_shares": {"O": 0.39, "Si": 0.0, "Hf": 0.61, "Zr": 0.0, "Pm": 0.0}, "threshold_shift_V": 0.098, "largest_force_left_eV_per_angstrom": 0.114, "dopants": {"Pm": {"effective_coordination_number": 5.44, "oxygen_bond_angstrom": 2.37, "share_of_its_oxygens_on_Si": 0.6, "share_of_its_oxygens_on_Hf": 0.6}, "Zr": {"effective_coordination_number": 5.07, "oxygen_bond_angstrom": 2.075, "share_of_its_oxygens_on_Si": 0.36, "share_of_its_oxygens_on_Hf": 0.64}}, "Si_O_Si_bridges": 42, "oxygens_on_one_Si": 12, "O_O_bonds": 0}, "structure_from_the_learned_potentials": {"cell_angstrom": [10.5, 10.5, 28.0], "elements": "O O O O O O Si Si O Si Si O Si Si O O O Si O O O O O Si O Si O O O O O O Si O O Si Si Si O Si O O O O Si O O O Si O O Si Si Si O Si O O O Si O Si O O O Si O O O Si O O O Hf O Hf O O Hf O O O O O Hf Hf O O O O O O Hf O Hf O O O O Hf O O O O O O Hf Hf Hf Hf O O Hf O O O Hf Hf O O O Hf O O O Hf Hf Hf O Hf O O O Hf Hf O O Hf O O O O O Hf O Zr O Pm O O O Zr O O Pm", "tags": "01001011010111000000111110000110010111011001010100001110001000111111111121122112221212221211211211112221111212112222212221212222212112111211211111111111111", "positions_angstrom": [[6.141, 8.973, 7.436], [1.205, 2.966, 13.126], [9.391, 1.949, 9.196], [10.166, 5.298, 6.39], [1.016, 7.632, 9.94], [6.963, 2.756, 8.549], [8.348, 3.235, 9.337], [10.446, 8.647, 14.17], [1.742, 6.793, 5.618], [4.677, 8.758, 10.627], [8.683, 5.002, 6.996], [8.577, 0.398, 11.214], [8.928, 5.233, 11.574], [1.966, 6.524, 13.727], [5.403, 3.307, 6.591], [3.148, 7.397, 7.795], [1.824, 9.548, 8.12], [3.17, 6.574, 6.39], [3.683, 3.306, 8.569], [4.172, 9.455, 9.186], [6.269, 8.498, 11.028], [0.504, 0.973, 11.478], [0.885, 5.573, 14.471], [3.012, 3.819, 9.962], [4.182, 7.194, 10.368], [0.199, 6.823, 6.141], [8.494, 9.266, 6.712], [4.538, 7.1, 5.662], [6.724, 8.22, 5.141], [2.514, 0.828, 12.991], [2.477, 2.537, 10.767], [7.877, 6.436, 6.775], [0.592, 8.653, 8.706], [4.191, 9.631, 11.962], [10.077, 9.801, 9.19], [9.015, 0.415, 9.65], [1.25, 6.176, 10.663], [4.875, 2.597, 14.774], [7.638, 0.006, 8.951], [6.789, 7.124, 11.775], [1.994, 6.303, 12.097], [3.407, 5.007, 6.642], [8.854, 4.558, 8.57], [10.36, 5.396, 10.921], [5.357, 8.448, 6.08], [6.344, 5.88, 10.826], [4.016, 9.436, 6.422], [3.444, 6.39, 14.392], [8.147, 7.855, 5.93], [7.968, 3.675, 6.311], [6.979, 1.038, 6.603], [7.304, 10.127, 7.424], [3.88, 0.012, 13.345], [4.967, 5.778, 10.044], [9.367, 1.287, 13.592], [4.506, 4.257, 7.558], [0.11, 7.644, 7.543], [5.345, 5.358, 8.471], [6.204, 6.942, 13.274], [3.329, 9.028, 7.87], [9.567, 7.525, 5.162], [6.842, 2.643, 6.939], [8.234, 3.836, 10.883], [10.002, 9.349, 12.778], [1.434, 8.054, 13.929], [9.751, 0.366, 12.328], [8.885, 4.756, 13.132], [10.486, 9.768, 15.34], [8.377, 6.783, 11.649], [1.698, 1.927, 12.042], [9.408, 7.48, 14.578], [5.381, 2.887, 17.998], [10.318, 3.54, 22.857], [5.346, 5.942, 14.784], [10.418, 7.708, 18.88], [10.316, 10.23, 21.332], [5.067, 9.112, 21.044], [7.208, 5.018, 15.323], [5.128, 6.563, 18.48], [5.066, 6.39, 20.845], [5.067, 3.86, 21.035], [6.815, 3.541, 22.854], [3.245, 10.449, 19.241], [8.566, 9.115, 21.039], [4.882, 1.12, 18.772], [6.816, 4.979, 21.325], [10.319, 6.346, 22.797], [10.314, 1.097, 22.808], [8.289, 2.924, 17.835], [1.566, 9.11, 21.04], [6.863, 5.264, 18.854], [10.229, 5.19, 19.252], [1.566, 7.638, 22.428], [3.5, 7.769, 18.354], [3.282, 3.826, 17.505], [8.568, 3.865, 21.043], [8.5, 0.003, 17.198], [5.111, 4.019, 13.988], [1.77, 0.057, 17.058], [6.827, 9.134, 17.487], [5.074, 1.139, 20.848], [8.567, 6.393, 20.842], [3.314, 8.786, 22.859], [4.88, 5.156, 16.837], [3.463, 5.275, 19.123], [1.49, 7.983, 16.937], [6.8, 4.015, 17.108], [1.567, 2.391, 22.433], [8.662, 6.632, 18.706], [5.066, 7.639, 22.431], [1.594, 5.117, 17.372], [6.792, 0.205, 19.151], [10.319, 4.977, 21.325], [3.317, 6.344, 22.801], [1.571, 6.388, 20.843], [10.315, 8.788, 22.856], [3.316, 10.224, 21.331], [10.292, 9.164, 17.329], [6.816, 6.347, 22.8], [6.817, 8.788, 22.857], [8.568, 1.145, 20.848], [1.594, 1.248, 18.735], [1.568, 3.858, 21.039], [9.051, 5.467, 17.068], [3.318, 3.538, 22.856], [3.318, 4.976, 21.326], [8.566, 7.643, 22.427], [5.068, 2.393, 22.43], [3.319, 1.096, 22.8], [8.677, 1.209, 18.76], [1.563, 1.138, 20.85], [8.565, 8.046, 17.2], [3.638, 9.695, 14.733], [6.817, 10.231, 21.332], [10.316, 3.879, 17.652], [10.356, 10.381, 19.072], [3.575, 2.671, 15.728], [8.567, 2.392, 22.434], [5.016, 10.245, 17.249], [10.372, 2.38, 19.053], [6.821, 1.098, 22.808], [4.926, 1.287, 13.714], [1.455, 2.67, 17.169], [1.702, 6.691, 18.601], [4.221, 4.536, 10.763], [9.464, 5.542, 14.986], [3.204, 2.454, 18.97], [7.749, 2.854, 13.78], [6.736, 7.855, 18.996], [5.625, 7.636, 16.6], [1.995, 5.07, 9.697], [3.229, 9.186, 16.697], [9.796, 3.456, 15.599], [6.315, 2.469, 15.596], [0.956, 1.77, 15.033]]}, "structure_after_r2SCAN": {"cell_angstrom": [10.5, 10.5, 28.0], "elements": "O O O O O O Si Si O Si Si O Si Si O O O Si O O O O O Si O Si O O O O O O Si O O Si Si Si O Si O O O O Si O O O Si O O Si Si Si O Si O O O Si O Si O O O Si O O O Si O O O Hf O Hf O O Hf O O O O O Hf Hf O O O O O O Hf O Hf O O O O Hf O O O O O O Hf Hf Hf Hf O O Hf O O O Hf Hf O O O Hf O O O Hf Hf Hf O Hf O O O Hf Hf O O Hf O O O O O Hf O Zr O Pm O O O Zr O O Pm", "tags": "01001011010111000000111110000110010111011001010100001110001000111111111121122112221212221211211211112221111212112222212221212222212112111211211111111111111", "positions_angstrom": [[6.141, 8.973, 7.436], [1.291, 2.914, 13.06], [9.391, 1.949, 9.196], [10.166, 5.298, 6.39], [1.044, 7.632, 9.918], [6.963, 2.756, 8.549], [8.352, 3.222, 9.318], [10.676, 8.598, 13.887], [1.742, 6.793, 5.618], [4.756, 8.729, 10.553], [8.683, 5.002, 6.996], [8.604, 0.41, 11.197], [9.007, 5.237, 11.418], [2.172, 6.464, 13.549], [5.403, 3.307, 6.591], [3.148, 7.397, 7.795], [1.824, 9.548, 8.12], [3.17, 6.574, 6.39], [3.683, 3.306, 8.569], [4.172, 9.455, 9.186], [6.367, 8.493, 10.848], [0.562, 0.989, 11.355], [1.087, 5.552, 14.325], [3.048, 3.834, 9.946], [4.245, 7.177, 10.344], [0.199, 6.823, 6.141], [8.494, 9.266, 6.712], [4.538, 7.1, 5.662], [6.724, 8.22, 5.141], [2.567, 0.76, 12.896], [2.533, 2.53, 10.708], [7.877, 6.436, 6.775], [0.592, 8.653, 8.706], [4.284, 9.58, 11.872], [10.077, 9.801, 9.19], [9.018, 0.417, 9.63], [1.312, 6.148, 10.549], [5.111, 2.57, 14.454], [7.638, 0.006, 8.951], [6.927, 7.153, 11.615], [2.117, 6.192, 11.942], [3.407, 5.007, 6.642], [8.854, 4.558, 8.57], [10.446, 5.318, 10.773], [5.357, 8.448, 6.08], [6.409, 5.858, 10.783], [4.016, 9.436, 6.422], [3.662, 6.342, 14.17], [8.147, 7.855, 5.93], [7.968, 3.675, 6.311], [6.979, 1.038, 6.603], [7.304, 10.127, 7.424], [3.985, -0.009, 13.203], [5.01, 5.757, 10.045], [9.525, 1.163, 13.535], [4.506, 4.257, 7.558], [0.11, 7.644, 7.543], [5.345, 5.358, 8.471], [6.43, 7.024, 13.142], [3.329, 9.028, 7.87], [9.567, 7.525, 5.162], [6.842, 2.643, 6.939], [8.269, 3.806, 10.862], [10.19, 9.285, 12.509], [1.663, 8.012, 13.672], [9.855, 0.319, 12.214], [9.012, 4.822, 12.979], [10.731, 9.713, 15.057], [8.501, 6.797, 11.398], [1.767, 1.895, 11.959], [9.612, 7.468, 14.313], [5.603, 2.769, 17.698], [10.55, 3.399, 22.517], [5.575, 5.916, 14.567], [10.633, 7.6, 18.579], [10.548, 10.089, 20.992], [5.298, 8.971, 20.704], [7.423, 4.965, 15.107], [5.349, 6.446, 18.188], [5.298, 6.249, 20.505], [5.299, 3.719, 20.695], [7.046, 3.4, 22.514], [3.469, 10.308, 18.867], [8.798, 8.974, 20.699], [5.115, 1.006, 18.442], [7.048, 4.838, 20.985], [10.55, 6.205, 22.457], [10.546, 0.956, 22.469], [8.493, 2.827, 17.568], [1.797, 8.969, 20.7], [7.081, 5.15, 18.565], [10.471, 5.08, 18.934], [1.797, 7.497, 22.089], [3.723, 7.643, 18.088], [3.493, 3.716, 17.179], [8.799, 3.724, 20.703], [8.736, -0.089, 16.859], [5.364, 4.001, 13.711], [1.943, -0.022, 16.75], [7.06, 9.025, 17.156], [5.306, 0.998, 20.508], [8.798, 6.252, 20.502], [3.545, 8.645, 22.519], [5.098, 5.052, 16.559], [3.686, 5.151, 18.812], [1.715, 7.886, 16.665], [7.002, 3.905, 16.831], [1.798, 2.25, 22.094], [8.88, 6.544, 18.409], [5.297, 7.498, 22.092], [1.811, 5.004, 17.066], [7.029, 0.068, 18.82], [10.55, 4.836, 20.986], [3.549, 6.202, 22.461], [1.802, 6.246, 20.503], [10.546, 8.646, 22.516], [3.548, 10.083, 20.991], [10.514, 9.052, 17.032], [7.047, 6.206, 22.46], [7.048, 8.647, 22.518], [8.799, 1.004, 20.508], [1.803, 1.152, 18.413], [1.8, 3.717, 20.699], [9.281, 5.383, 16.805], [3.549, 3.397, 22.516], [3.549, 4.835, 20.986], [8.797, 7.502, 22.087], [5.3, 2.252, 22.09], [3.551, 0.955, 22.46], [8.891, 1.094, 18.433], [1.794, 0.997, 20.511], [8.791, 7.941, 16.891], [3.811, 9.664, 14.582], [7.048, 10.089, 20.993], [10.52, 3.763, 17.347], [10.57, 10.266, 18.754], [3.827, 2.628, 15.436], [8.798, 2.251, 22.094], [5.272, 10.142, 16.934], [10.586, 2.267, 18.74], [7.052, 0.957, 22.468], [5.045, 1.255, 13.43], [1.646, 2.568, 16.843], [1.917, 6.558, 18.298], [4.251, 4.531, 10.768], [9.663, 5.558, 14.776], [3.425, 2.323, 18.63], [8.094, 2.877, 13.666], [6.96, 7.754, 18.676], [5.844, 7.508, 16.298], [2.074, 5.085, 9.566], [3.433, 9.12, 16.513], [9.922, 3.351, 15.312], [6.548, 2.393, 15.275], [1.048, 1.602, 14.839]]}, "notes_on_the_results": {"known_limit": "Where our DFT code holds a lanthanide's 4f shell in the core, it uses pslibrary's PAW files with an added f projector. That projector was set by agreement with VASP, so a repeat in VASP isn't wholly independent. "}, "run_times": ["melt and quench of 2 cells with the learned potential PET-MAD, 64 runs (155 atoms): 2,363 to 4,359 s each on 4 vCPUs (AMD EPYC, Intel Xeon).", "r²SCAN relaxation in our DFT code, 127 runs (155 atoms): 109 to 729 s each on 16 vCPUs (AMD EPYC, Intel Xeon).", "HSE06 single point in our DFT code, 4 runs (155 atoms): 402 to 594 s each on 16 vCPUs (AMD EPYC)."]}